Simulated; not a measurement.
{"subject": "A step of wet etching: the Si–F bond of Si(OH)₃–F, attacked in water by water, with 1 further water molecule", "context": "The molecule can be a dissolved product of etching. The etchant is met in rinses and every aqueous bath. Clusters and etchants are crossed systematically, so this needn't be a workable etch, and one step's rate isn't a film's etch rate.", "cluster_smiles": "O[Si:1](O)(O)[F:2]", "etchant_smiles": "[OH2:3]", "numbered_atoms": "1 is the centre, 2 leaves it, and 3 or an atom like it attacks. Protons on N, O, S and halogens are free to move, so the names are of the starting forms.", "total_charge": 0, "method": {"search": "A learned potential (OrbMol-v2), with a correction for the solvent that we fitted to DFT, searched at random for the complexes, intermediates and saddles, with protons passing directly or by way of the other molecules. It kept only paths on which the named etchant breaks the named bond, though a water may bind the centre too, and which leave the cluster's other bonds whole. So an attack by another of the molecules, on another bond or on a capping group may be faster. Most of that search ran on a quicker network that we taught to copy the potential, which then refined the lowest. All structures are closed shells, so no path by way of radicals, or of the solid's own electrons and holes, was searched.", "structures_and_vibrations": "B3LYP-D4 in PySCF, in a C-PCM continuum of water with SMD's radii (but at least 2 Å for metals), then converged the lowest candidates, followed each saddle downhill to both its ends by relaxations in short steps, and gave the vibrations, by differences of its forces. Its basis is def2-SVP on H to F, and def2-TZVP on heavier atoms without the main groups' f functions, with diffuse functions on N, chalcogens and halogens. Every structure, vibration and energy here is from DFT or beyond. ", "energies": "Final energies are single points by PySCF, in the def2-TZVPD basis with density fitting, in SMD's continuum of water at 25 °C, with SMD18's radii for Br and I and at least 2 Å for each metal. Elements past Kr have def2's scalar-relativistic core potentials, and there is no other relativity, no spin–orbit coupling and no counterpoise correction. The second continuum is C-PCM, with 1.2 times the van der Waals radii (1.32 Å for H, and at least 2.4 Å for metals) and no surface tensions. The values in a vacuum are on the same structures. There most ions with two or more negative charges don't bind their last electrons, which only the basis holds in. CCSD(T) is a composite estimate of its basis limit in a vacuum, with ωB97M-V's solvation energy added: Hartree–Fock in quadruple zeta, MP2's correlation extrapolated from triple and quadruple zeta (both by PySCF), and Psi4's DLPNO-CCSD(T) less its local MP2 in triple zeta, with its normal cut-offs, but for a tight one on pairs and looser ones on triples. The bases are jun-cc-pV(n+d)Z for H, B to F and Al to Cl, cc-pwCVnZ for the d block, and aug-cc-pwCVnZ less its highest diffuse shell for the heavier p block, with core potentials from Cu on. The d block's outer cores and the heavier p block's d shells are correlated, and other cores are frozen. On 14 small reactions of ours, the local approximation was 0.014 eV (0.6% of their mean size) from canonical CCSD(T) on average, and at most 0.04 eV (3%), and bound every complex a little too weakly.", "charges_and_bond_orders": "Charges, Wiberg's bond orders (both in intrinsic atomic orbitals) and frontier levels are ωB97M-V's in SMD. Atoms are numbered by their lines in that point's own structure, and angles are in degrees.", "free_energies": "A free energy adds to each method's energy the zero-point and thermal terms of a rigid rotor and harmonic oscillator, with Grimme's free-rotor entropy for soft modes, at 1 mol/L. Each state is the lowest arrangement that was found for it, with no symmetry number or entropy of conformers, so values are for one bond. Changes of conformer and of hydrogen bonds, the moves of protons away from an intermediate's centre or within the reactants' and products' complexes, and a metal's uptake of water are all taken to be fast.", "barriers_and_rates": "The barrier is the largest rise in free energy along the path, from the separate reactants, their complex, or any intermediate that is reached before that rise's top. B3LYP-D4, with estimated thermal terms, judges which minima off the path are so reached. But where such a minimum seemed deep enough to raise the barrier, and its way in lay within about 30 kJ/mol of that top, ωB97M-V at 25 °C settles it for all methods. Every method's barrier is along the path that is lowest by ωB97M-V, which needn't be its own lowest. Rates are Eyring's, with no tunnelling or recrossing. The continuum is that of pure water at 25 °C at every temperature, which is a rough stand-in for a hot or concentrated bath, and its own entropy is counted in the energy. Bringing molecules together costs a gas's entropy here, so a barrier from the separate reactants probably grows too fast with temperature, by roughly 15 kJ/mol in 100 K, and these rates give no reliable activation energy."}, "known_errors": "These calculations missed their check against measurements, in every method. On 31 measured rates of molecules in water, ωB97M-V's barriers are 13 kJ/mol (17%) off on average, which is over a hundredfold in rate. It orders 49 of 53 clearly different pairs of molecules' rates rightly, but its differences are about as far off as the measured ones are large. Against 19 etch rates of Si, Ge and their compounds, each taken as one site's barrier, it's 27 kJ/mol (30%) off, and orders only 16 of 21 clear pairs rightly, so it doesn't predict selectivities. Its 22 activation energies are 30 kJ/mol (51%) too low on average. No molecule tested an oxidation, fluoride's attack on Si, or any bond of Si or Ge but Si–O, and nothing tested HfO₂, ZrO₂, a low-k film or any III–V compound but AlN. In our own tests, three new searches in place of the one, with an earlier and less thorough way of following them up, moved 102 barriers by 4 kJ/mol (6%) on average, 13 of them by over 10, and by at most 26. Converging and vibrating the structures again in a triple-zeta basis on every atom moved 21 smaller cases' barriers by 1.2 kJ/mol (1.4%) on average, and by at most 4. The forces leave out the grid's response. Adding it, on a finer grid, moved 34 structures' free energies by 0.3 kJ/mol on average (0.4% of a typical barrier), and by at most 3.", "separate_reactants": {"about": "The zero of every level is the cluster alone at 1 mol/L, and the etchant together with its waters at 27.7 mol/L, which is pure water's 55.3 shared among such clusters, each in the continuum.", "cluster": {"centre": "Si2", "centre's_charge": 2.03, "centre's_neighbours": [{"atoms": "Si2–F5", "group": "F, which leaves", "length_ang": 1.612, "bond_order": 0.62, "charge": -0.59, "hydrogen_bonds_accepted": 0}, {"atoms": "Si2–O1", "group": "OH", "length_ang": 1.621, "bond_order": 0.77, "charge": -0.91, "hydrogen_bonds_accepted": 0, "angle_from_the_leaving_atom": 109}, {"atoms": "Si2–O3", "group": "OH", "length_ang": 1.624, "bond_order": 0.77, "charge": -0.92, "hydrogen_bonds_accepted": 0, "angle_from_the_leaving_atom": 107}, {"atoms": "Si2–O4", "group": "OH", "length_ang": 1.617, "bond_order": 0.77, "charge": -0.91, "hydrogen_bonds_accepted": 0, "angle_from_the_leaving_atom": 111}], "highest_filled_eV": -11.903, "lowest_empty_eV": 0.567}, "etchant_with_its_waters": {"molecules": "2 H₂O", "highest_filled_eV": -11.431}}, "mechanism": "associative: the centre takes a new group, and the bond breaks afterwards", "lowest_path_found": [{"point": "the reactants' complex", "molecules": "SiH₃O₃F + 2 H₂O", "free_energy_at_25_C_kJ_per_mol": {"ωB97M-V": 9.9, "PBE0-D3(BJ)": 5.1, "r²SCAN-D4": 4.2, "LC-ωPBE-D3(BJ)": 11.9, "CCSD(T)": 10.8, "ωB97M-V in C-PCM": 8.7}, "energy_without_thermal_terms_by_ωB97M-V_kJ_per_mol": -38.4, "centre": "Si2", "centre's_charge": 2.01, "centre's_neighbours": [{"atoms": "Si2–F5", "group": "F, which leaves", "length_ang": 1.615, "bond_order": 0.6, "charge": -0.6, "hydrogen_bonds_accepted": 0}, {"atoms": "Si2–O1", "group": "OH", "length_ang": 1.616, "bond_order": 0.8, "charge": -0.95, "hydrogen_bonds_accepted": 0, "angle_from_the_leaving_atom": 109}, {"atoms": "Si2–O3", "group": "OH", "length_ang": 1.619, "bond_order": 0.79, "charge": -0.94, "hydrogen_bonds_accepted": 0, "angle_from_the_leaving_atom": 109}, {"atoms": "Si2–O4", "group": "OH", "length_ang": 1.627, "bond_order": 0.76, "charge": -0.92, "hydrogen_bonds_accepted": 0, "angle_from_the_leaving_atom": 102}]}, {"point": "saddle 1", "what": "Between the two ends of its descents, Si2–O6 forms.", "unstable_mode_per_cm": "125i", "that_mode_mostly_changes": ["Si2–O6"], "free_energy_at_25_C_kJ_per_mol": {"ωB97M-V": 34.2, "PBE0-D3(BJ)": 36.9, "r²SCAN-D4": 32.4, "LC-ωPBE-D3(BJ)": 37.8, "CCSD(T)": 39.2, "ωB97M-V in C-PCM": 35.9}, "energy_without_thermal_terms_by_ωB97M-V_kJ_per_mol": -14.4, "note": "By ωB97M-V, with the thermal terms, it lies under a neighbouring minimum, and so is no barrier from that side.", "centre": "Si2", "centre's_charge": 1.96, "centre's_neighbours": [{"atoms": "Si2–F5", "group": "F, which leaves", "length_ang": 1.648, "bond_order": 0.56, "charge": -0.62, "hydrogen_bonds_accepted": 0}, {"atoms": "Si2–O1", "group": "OH", "length_ang": 1.645, "bond_order": 0.74, "charge": -0.91, "hydrogen_bonds_accepted": 0, "angle_from_the_leaving_atom": 96}, {"atoms": "Si2–O3", "group": "OH", "length_ang": 1.649, "bond_order": 0.73, "charge": -0.92, "hydrogen_bonds_accepted": 0, "angle_from_the_leaving_atom": 99}, {"atoms": "Si2–O4", "group": "OH", "length_ang": 1.644, "bond_order": 0.74, "charge": -0.92, "hydrogen_bonds_accepted": 0, "angle_from_the_leaving_atom": 96}, {"atoms": "Si2–O6", "group": "OH₂", "length_ang": 2.227, "bond_order": 0.23, "charge": -0.74, "hydrogen_bonds_accepted": 0, "angle_from_the_leaving_atom": 178}], "other_imaginary_modes_counted_as_real_per_cm": ["44i"]}, {"point": "intermediate 1", "what": "an adduct", "molecules": "SiH₅O₄F + H₂O", "free_energy_at_25_C_kJ_per_mol": {"ωB97M-V": 35.4, "PBE0-D3(BJ)": 37.5, "r²SCAN-D4": 32.3, "LC-ωPBE-D3(BJ)": 37.0, "CCSD(T)": 40.8, "ωB97M-V in C-PCM": 37.4}, "energy_without_thermal_terms_by_ωB97M-V_kJ_per_mol": -18.8, "centre": "Si2", "centre's_charge": 1.94, "centre's_neighbours": [{"atoms": "Si2–F5", "group": "F, which leaves", "length_ang": 1.699, "bond_order": 0.52, "charge": -0.64, "hydrogen_bonds_accepted": 0}, {"atoms": "Si2–O1", "group": "OH", "length_ang": 1.661, "bond_order": 0.71, "charge": -0.93, "hydrogen_bonds_accepted": 0, "angle_from_the_leaving_atom": 95}, {"atoms": "Si2–O3", "group": "OH", "length_ang": 1.664, "bond_order": 0.71, "charge": -0.93, "hydrogen_bonds_accepted": 0, "angle_from_the_leaving_atom": 95}, {"atoms": "Si2–O4", "group": "OH", "length_ang": 1.662, "bond_order": 0.71, "charge": -0.93, "hydrogen_bonds_accepted": 0, "angle_from_the_leaving_atom": 95}, {"atoms": "Si2–O7", "group": "OH₂", "length_ang": 1.92, "bond_order": 0.36, "charge": -0.7, "hydrogen_bonds_accepted": 0, "angle_from_the_leaving_atom": 178}]}, {"point": "saddle 2", "what": "Between the two ends of its descents, Si2–F5 breaks, H11 moves from O6 to O7 and H14 moves from O7 to F5.", "unstable_mode_per_cm": "192i", "that_mode_mostly_changes": ["F5–H14", "Si2–F5", "O6–H11"], "free_energy_at_25_C_kJ_per_mol": {"ωB97M-V": 95.4, "PBE0-D3(BJ)": 95.1, "r²SCAN-D4": 86.7, "LC-ωPBE-D3(BJ)": 96.7, "CCSD(T)": 106.9, "ωB97M-V in C-PCM": 102.7}, "energy_without_thermal_terms_by_ωB97M-V_kJ_per_mol": 40.1, "centre": "Si2", "centre's_charge": 1.92, "centre's_neighbours": [{"atoms": "Si2–F5", "group": "F, which leaves", "length_ang": 2.022, "bond_order": 0.29, "charge": -0.62, "hydrogen_bonds_accepted": 1}, {"atoms": "Si2–O1", "group": "OH", "length_ang": 1.66, "bond_order": 0.72, "charge": -0.92, "hydrogen_bonds_accepted": 0, "angle_from_the_leaving_atom": 84}, {"atoms": "Si2–O3", "group": "OH", "length_ang": 1.69, "bond_order": 0.65, "charge": -0.95, "hydrogen_bonds_accepted": 0, "angle_from_the_leaving_atom": 177}, {"atoms": "Si2–O4", "group": "OH", "length_ang": 1.66, "bond_order": 0.72, "charge": -0.92, "hydrogen_bonds_accepted": 0, "angle_from_the_leaving_atom": 84}, {"atoms": "Si2–O6", "group": "OH", "length_ang": 1.685, "bond_order": 0.65, "charge": -0.87, "hydrogen_bonds_accepted": 1, "angle_from_the_leaving_atom": 83}], "other_changing_bonds": [{"atoms": "F5–H14", "length_ang": 1.37, "bond_order": 0.23}, {"atoms": "O6–H11", "length_ang": 1.61, "bond_order": 0.14}, {"atoms": "O7–H14", "length_ang": 1.062, "bond_order": 0.58}]}, {"point": "the products' complex", "molecules": "SiH₄O₄ + HF + H₂O", "free_energy_at_25_C_kJ_per_mol": {"ωB97M-V": 38.5, "PBE0-D3(BJ)": 30.7, "r²SCAN-D4": 30.3, "LC-ωPBE-D3(BJ)": 36.6, "CCSD(T)": 43.7, "ωB97M-V in C-PCM": 36.9}, "energy_without_thermal_terms_by_ωB97M-V_kJ_per_mol": -6.1, "centre": "Si2", "centre's_charge": 1.97, "centre's_neighbours": [{"atoms": "Si2–F5", "group": "FH, which leaves", "length_ang": 3.835, "bond_order": 0, "charge": -0.56, "hydrogen_bonds_accepted": 1}, {"atoms": "Si2–O1", "group": "OH", "length_ang": 1.651, "bond_order": 0.7, "charge": -0.89, "hydrogen_bonds_accepted": 1}, {"atoms": "Si2–O3", "group": "OH", "length_ang": 1.634, "bond_order": 0.75, "charge": -0.92, "hydrogen_bonds_accepted": 0}, {"atoms": "Si2–O4", "group": "OH", "length_ang": 1.624, "bond_order": 0.77, "charge": -0.93, "hydrogen_bonds_accepted": 0}, {"atoms": "Si2–O6", "group": "OH", "length_ang": 1.631, "bond_order": 0.76, "charge": -0.92, "hydrogen_bonds_accepted": 0}]}], "barrier": {"at_25_C_kJ_per_mol": {"ωB97M-V": 95.4, "PBE0-D3(BJ)": 95.1, "r²SCAN-D4": 86.7, "LC-ωPBE-D3(BJ)": 96.7, "CCSD(T)": 106.9, "ωB97M-V in C-PCM": 102.7}, "range_over_the_methods_kJ_per_mol": 20.2, "that_range_as_percent_of_ωB97M-V's_barrier": 21, "by_ωB97M-V_it_runs": "from the separate reactants to saddle 2", "its_parts_by_ωB97M-V_kJ_per_mol": {"energy_in_a_vacuum": 48.3, "the_continuum": -8.1, "zero_point_energy": 12.8, "thermal_enthalpy": -7.1, "minus_T_times_entropy": 49.6}, "the_same_rise_by_the_structures'_B3LYP-D4_kJ_per_mol": 95.3}, "rates": [{"celsius": 25, "barrier_by_ωB97M-V_kJ_per_mol": 95.4, "log10_of_the_rate_per_second_in_pure_water": {"ωB97M-V": -3.9, "PBE0-D3(BJ)": -3.9, "r²SCAN-D4": -2.4, "LC-ωPBE-D3(BJ)": -4.1, "CCSD(T)": -5.9, "ωB97M-V in C-PCM": -5.2}}, {"celsius": 80, "barrier_by_ωB97M-V_kJ_per_mol": 104.5, "log10_of_the_rate_per_second_in_pure_water": {"ωB97M-V": -2.6, "PBE0-D3(BJ)": -2.5, "r²SCAN-D4": -1.3, "LC-ωPBE-D3(BJ)": -2.8, "CCSD(T)": -4.3, "ωB97M-V in C-PCM": -3.7}}, {"celsius": 160, "barrier_by_ωB97M-V_kJ_per_mol": 117.8, "log10_of_the_rate_per_second_in_pure_water": {"ωB97M-V": -1.3, "PBE0-D3(BJ)": -1.2, "r²SCAN-D4": -0.2, "LC-ωPBE-D3(BJ)": -1.4, "CCSD(T)": -2.6, "ωB97M-V in C-PCM": -2.1}}], "net_reaction": {"about": "That bond's reaction with the neutral reagent, between separate molecules in the continuum with no explicit water, each at 1 mol/L but for water, which is pure. Against eight measured equilibria, ωB97M-V's net reactions are 28 kJ/mol (109%) too favourable for the four in which HF replaces a borate's OH, and 6 (47%) off on average for the rest. Against the NBS tables (Wagman et al., J. Phys. Chem. Ref. Data 11, Suppl. 2, 1982), ωB97M-V in SMD hydrates a lone HF 14 kJ/mol (43%) too weakly, and a water 4 kJ/mol (16%) too strongly, which by itself makes the side with HF too high.", "smiles": "O + O[Si](O)(O)F >> F + O[Si](O)(O)O", "free_energy_at_25_C_kJ_per_mol": {"ωB97M-V": 34.2, "PBE0-D3(BJ)": 32.8, "r²SCAN-D4": 36.2, "LC-ωPBE-D3(BJ)": 33.0, "CCSD(T)": 35.1, "ωB97M-V in C-PCM": 31.8}, "energy_without_thermal_terms_by_ωB97M-V_kJ_per_mol": 40.0}, "other_saddles_or_held_points": {"about": "These are the structures' own B3LYP-D4 energies, with no thermal terms, above the reactants' complex. None is on the paths above.", "list": [{"between": ["the products' complex", "an adduct"], "is_a_saddle": true, "energy_kJ_per_mol": 97.9, "changing_bonds_ang": ["Si–F 1.96", "F–H 1.19", "O–H 1.16"]}, {"between": ["intermediate 1", "an adduct"], "is_a_saddle": true, "energy_kJ_per_mol": 98.1, "changing_bonds_ang": ["O–H 2.69"]}]}, "starts_in_the_search": 12493, "series": ["Si–F, with OH or F on the centre, in which what changes is the number of F groups on the centre", "Si–F, with OH or OSiH₃ on the centre, in which what changes is the number of OSiH₃ groups on the centre", "Si(OH)₃–F with each etchant"], "structures_ang": {"the separate cluster": ["O -1.087 -1.129 0.441", "Si -0.142 0.113 -0.001", "O 1.451 -0.195 -0.054", "O -0.678 0.520 -1.471", "F -0.366 1.325 1.038", "H -0.945 -1.585 1.284", "H 1.980 -0.239 0.757", "H -0.212 1.190 -1.994"], "the reactants' complex": ["O -1.056 -1.407 -0.010", "Si -0.405 -0.946 1.395", "O 0.891 0.012 1.248", "O -0.069 -2.227 2.341", "F -1.526 -0.167 2.257", "O -0.943 0.303 -2.044", "O 0.959 1.856 -0.741", "H -1.029 -0.797 -0.803", "H 0.936 0.702 0.537", "H 0.570 -2.887 2.032", "H -0.588 -0.085 -2.858", "H -0.244 0.919 -1.723", "H 1.829 1.978 -1.154", "H 0.676 2.747 -0.477"], "saddle 1": ["O 0.946 1.148 0.721", "Si -0.040 0.025 1.409", "O -1.606 0.446 1.709", "O 0.333 -1.567 1.234", "F 0.574 0.178 2.931", "O -0.916 -0.240 -0.621", "O 0.874 -0.306 -2.626", "H 0.825 1.342 -0.219", "H -1.787 0.710 2.624", "H -0.004 -2.004 0.439", "H -1.600 0.413 -0.838", "H -0.284 -0.254 -1.392", "H 1.765 -0.423 -2.257", "H 0.920 0.533 -3.112"], "intermediate 1": ["O -0.186 -0.829 -1.542", "Si -0.982 -0.482 -0.127", "O -0.239 -0.851 1.316", "O -2.281 0.555 -0.115", "F -1.932 -1.890 -0.157", "O 2.648 0.757 -0.010", "O 0.069 1.125 -0.145", "H -0.420 -1.688 -1.922", "H -0.525 -1.693 1.700", "H -3.140 0.110 -0.069", "H 3.165 1.538 -0.264", "H 2.935 0.551 0.895", "H 1.072 1.007 -0.079", "H -0.183 1.788 0.519"], "saddle 2": ["O 1.429 -1.117 -0.914", "Si 0.119 -0.098 -0.920", "O -0.694 -0.786 -2.233", "O 0.293 1.429 -1.546", "F 1.003 0.703 0.713", "O -1.136 -0.389 0.165", "O -0.571 0.415 2.479", "H 2.083 -0.916 -0.228", "H -0.217 -0.780 -3.073", "H 0.759 2.046 -0.964", "H -1.100 -0.038 1.736", "H -1.908 -0.827 -0.225", "H -0.334 -0.261 3.141", "H 0.274 0.619 1.870"], "the products' complex": ["O 1.027 0.245 -0.499", "Si 0.316 -1.245 -0.488", "O -0.420 -1.565 -1.911", "O -0.667 -1.267 0.804", "F -1.840 1.021 1.731", "O 1.391 -2.467 -0.385", "O -0.053 2.370 0.832", "H 1.611 0.481 -1.238", "H -1.112 -0.966 -2.229", "H -1.137 -0.465 1.119", "H 0.419 1.695 0.284", "H 1.948 -2.533 0.404", "H -1.118 1.649 1.364", "H -0.365 3.048 0.210"]}, "run_times": ["search by a learned potential (OrbMol-v2) plus a model of solvation (14 atoms): 1,115 s on 16 vCPUs (AMD EPYC).", "convergence of saddles, with the descents to their ends, by B3LYP-D4 in C-PCM water, in PySCF, 4 runs (14 atoms): 289 to 404 s each on 4 vCPUs (AMD EPYC, Intel Xeon).", "relaxation of the lowest candidates by B3LYP-D4 in C-PCM water, in PySCF, 8 runs (2 to 14 atoms): 12 to 192 s each on 4 vCPUs (AMD EPYC).", "vibrations by B3LYP-D4 in C-PCM water, in PySCF, 5 runs (14 atoms): 79 to 112 s each on 16 vCPUs (AMD EPYC).", "def2-TZVPD single points in PySCF, in four functionals in SMD water, and in ωB97M-V also in C-PCM and a vacuum, 12 runs (2 to 14 atoms): 11 to 241 s each on 4 vCPUs (AMD EPYC, Intel Xeon).", "search by a learned potential (OrbMol-v2) plus a model of solvation, 5 runs (2 to 9 atoms): 10 to 208 s each on 4 vCPUs (AMD EPYC).", "vibrations by B3LYP-D4 in C-PCM water, in PySCF, 5 runs (2 to 9 atoms): 7 to 67 s each on 4 vCPUs (AMD EPYC)."]}